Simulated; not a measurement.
{"formula": "C5H5Ag2Cl2NS", "space_group": "P2_1/c", "property": "one free layer's structure and bands, and the energy to peel it off the crystal", "method": {"name": "r²SCAN+rVV10, with HSE06 for the gap that is marked so", "program": "dft", "known_error": "In our tests its exfoliation energies lay within the wide scatter of measurements for three crystals and 35% under the one measurement for a fourth, the gaps of 11 monolayers were on average a fifth narrower than tunnelling spectra give on a substrate (which itself narrows them), and the ionisation energies of three dichalcogenides were within 0.15 eV of the usual values on a substrate, so that with the narrow gaps their affinities came out 0.4 to 0.6 eV too large, while wide-gap BN's ionisation energy was 1.5 eV too small. Those tests were all without HSE06."}, "notes": ["The layers touch through hydrogen atoms and may be held by hydrogen bonds, which hold none of the crystals in our tests.", "Here k is in the reciprocal vectors of the layer's cell.", "The layer's values leave out spin–orbit coupling.", "The shortest contact between the crystal's layers is H–Cl.", "The layer was relaxed with about 14 Å of vacuum between its images, keeping its symmetry, and wasn't tested for distortions or unstable vibrations. Its cell is converged to about 0.3% by its stress, with any steps made between relaxations in fixed cells.", "The space group and the ground state are the bulk crystal's, as are the sizes of the errors in the later notes, though their warnings about the method hold for the layer too.", "The remaining notes are on the crystal's structure and ground state.", "r²SCAN+rVV10 puts Cu's and Ag's filled d levels too high, so such a compound's gap is typically 0.6 to 1.1 eV too narrow, and can close."], "caution": "Some of these results are doubtful; see the notes after them.", "values": {"exfoliation_energy_meV_per_Å2": null, "exfoliation_energy_without_relaxing_the_layer_meV_per_Å2": 61.9, "layer_band_gap_eV": null, "layer_spacing_in_the_crystal_Å": 9.52, "shortest_contact_between_layers_Å": 2.22}, "structure": {"free_layer": {"layer_group_in_its_standard_setting": "p-1", "cell": {"a": 4.191, "b": 10.298, "gamma": 91.92}, "columns": ["element", "x", "y", "height_Å"], "atoms": [["Ag", 0.3084, 0.8626, -1.211], ["Ag", 0.7734, 0.6645, -0.65], ["Ag", 0.2266, 0.3355, 0.65], ["Ag", 0.6916, 0.1374, 1.211], ["C", 0.548, 0.1747, -4.601], ["C", 0.4168, 0.1273, -3.447], ["C", 0.8132, 0.3469, -3.427], ["C", 0.6891, 0.3022, -2.247], ["C", 0.4825, 0.1911, -2.214], ["C", 0.5175, 0.8089, 2.214], ["C", 0.3109, 0.6978, 2.247], ["C", 0.1868, 0.6531, 3.427], ["C", 0.5832, 0.8727, 3.447], ["C", 0.452, 0.8253, 4.601], ["N", 0.7405, 0.2837, -4.584], ["N", 0.2595, 0.7163, 4.584], ["H", 0.5113, 0.1285, -5.562], ["H", 0.8383, 0.3169, -5.442], ["H", 0.9699, 0.4325, -3.48], ["H", 0.2625, 0.0406, -3.472], ["H", 0.7498, 0.3548, -1.341], ["H", 0.2502, 0.6452, 1.341], ["H", 0.7376, 0.9594, 3.472], ["H", 0.0301, 0.5675, 3.48], ["H", 0.1617, 0.6831, 5.442], ["H", 0.4887, 0.8715, 5.562], ["S", 0.3091, 0.1339, -0.771], ["S", 0.6909, 0.8661, 0.771], ["Cl", 0.8484, 0.8582, -2.833], ["Cl", 0.252, 0.5423, -1.459], ["Cl", 0.748, 0.4577, 1.459], ["Cl", 0.1516, 0.1418, 2.833]], "relaxed_in": "r²SCAN+rVV10"}, "bulk_crystal": {"cell": {"a": 4.169, "b": 10.313, "c": 19.041, "beta": 91.55}, "sites": [["Ag", "4e", 0.212, 0.1479, 0.4797], ["Ag", "4e", 0.2488, 0.6334, 0.5402], ["C", "4e", 0.0069, 0.6271, 0.2454], ["C", "4e", 0.027, 0.1782, 0.1317], ["C", "4e", 0.1184, 0.102, 0.1903], ["C", "4e", 0.1878, 0.7188, 0.8578], ["C", "4e", 0.3083, 0.699, 0.7924], ["N", "4e", 0.2193, 0.7241, 0.2382], ["H", "4e", 0.0516, 0.073, 0.302], ["H", "4e", 0.2632, 0.6558, 0.9006], ["H", "4e", 0.2881, 0.0235, 0.1841], ["H", "4e", 0.319, 0.7419, 0.1904], ["H", "4e", 0.4818, 0.6241, 0.7813], ["S", "4e", 0.1828, 0.1433, 0.0506], ["Cl", "4e", 0.2969, 0.5387, 0.0832], ["Cl", "4e", 0.3195, 0.1459, 0.8679]], "relaxed_in": "r²SCAN+rVV10", "starting_structure": "a measured one from the Crystallography Open Database"}}, "ground_state": {"method": "r²SCAN+rVV10", "program": "dft", "energy_above_hull_meV_per_atom": 170, "magnetic_order": "none"}, "notes_on_the_results": {"notes": ["As the free layer relaxes it breaks or forms bonds (Ag–Ag goes from 3.62 to 4.23 Å), so it's no longer the crystal's layer. So the relaxed layer's figures are unreliable, and none is given as a value. Its structure is given as its runs left it.", "The layer changes its shape when it's freed, with atoms moving by up to 0.9 Å.", "Where the edges lie is less sure than the gap, since other valleys may come close.", "In HSE06, by the DFT code, at the same positions and without spin–orbit coupling, the layer's gap is 2.19 eV, indirect by 0.12 eV. The crystal's gap in HSE06 is 2.77 eV."]}, "run_times": {"this_property": ["r²SCAN+rVV10 single point, 8 runs: from 12 s (32 atoms, 18 k-points, cell with vacuum) to 45 s (64 atoms, 36 k-points) on 16 vCPUs, summing to 3.1 min.", "r²SCAN+rVV10 relaxation in a fixed cell, 7 runs: from 18 s (32 atoms, 18 k-points, cell with vacuum, 4 steps) to 61 s (32 atoms, 18 k-points, cell with vacuum, 16 steps) on 16 vCPUs, summing to 4.4 min.", "r²SCAN+rVV10 single point with band energies, 2 runs (32 atoms, 18 k-points, cell with vacuum): 35 s (bands at 59 k-points) and 38 s (bands at 57 k-points) on 16 vCPUs (AMD EPYC).", "HSE06 single point with band energies, 2 runs (bands at 2 k-points): 40 s (32 atoms, 8 k-points, cell with vacuum) and 41 s (64 atoms, 10 k-points) on 32 vCPUs (AMD EPYC).", "Together these used 3.1 vCPU-hours."]}}